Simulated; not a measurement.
{"formula": "Cs3Nb2S11", "space_group": "P2_1/c", "property": "orbital make-up of the electronic states", "method": {"name": "r²SCAN+rVV10, with Löwdin's projections of the states", "program": "our DFT code", "known_error": "In our tests on 61 crystals, our DFT code and VASP agreed within 0.05 eV on a centre and 1 point on a share nine times in ten, but another choice of orbitals often changes a share by 10 to 60% of itself, and typically moves a centre by 0.1 eV, or by 0.3 for an early metal's d and 0.7 for a metal's p."}, "notes": ["Our DFT code projects the states on free atoms' orbitals, made orthogonal by Löwdin's method, and our own script averages over energy, so counts and shares are approximate.", "A shell's centre is the mean energy of the middle 80% of its filled states, over all its element's atoms, and its marks are the means around their 10% and 90% points. Its count includes its share of the bonds, so a formally empty shell has one too.", "Energies are from the valence-band top, and states are counted down to −17 eV. A shell may have gaps between its marks, so its centre is a mean and needn't be a level. Weight in a distant band can pull a mark far out, and the centre too.", "The shares of the highest filled and the lowest empty state are means over any states that are degenerate with them. Those within 0.3 eV can differ, since a flatter band nearby can outweigh that state.", "The rest of the states lies in shells that aren't named, such as most elements' outer s, or in no orbital, as between the atoms. Most metals' empty p shells aren't projected on, so their neighbours' counts and shares take in part of that weight.", "The empty d shell of Cs isn't projected on, so the other atoms' shares take in part of that weight.", "These states are calculated without spin–orbit coupling, which would split Cs 5p.", "The remaining notes are on the crystal's structure and ground state.", "The gap in r²SCAN+rVV10 is typically 20 to 30% too narrow, by our tests."], "structure": {"cell": {"a": 12.045, "b": 8.146, "c": 19.541, "beta": 103.75}, "sites": [["Cs", "4e", 0.0088, 0.1797, 0.3383], ["Cs", "4e", 0.2283, 0.1836, 0.1204], ["Cs", "4e", 0.4587, 0.1507, 0.3563], ["Nb", "4e", 0.1965, 0.7266, 0.9963], ["Nb", "4e", 0.289, 0.6369, 0.3422], ["S", "4e", 0.0018, 0.123, 0.5143], ["S", "4e", 0.0824, 0.5207, 0.4565], ["S", "4e", 0.1082, 0.7262, 0.8432], ["S", "4e", 0.2062, 0.6116, 0.7827], ["S", "4e", 0.2284, 0.0729, 0.7702], ["S", "4e", 0.2549, 0.0518, 0.4719], ["S", "4e", 0.2541, 0.745, 0.6122], ["S", "4e", 0.2535, 0.5027, 0.454], ["S", "4e", 0.3693, 0.634, 0.9624], ["S", "4e", 0.4742, 0.7101, 0.3187], ["S", "4e", 0.4837, 0.5673, 0.4081]], "relaxed_in": "r²SCAN+rVV10", "starting_structure": "a measured one from the Crystallography Open Database"}, "values": {"filled_shells": {"Cs 5p": {"electrons_per_atom": 6.0, "centre_eV": -8.01, "lower_mark_eV": -8.2, "upper_mark_eV": -7.5}, "Nb 4d": {"electrons_per_atom": 3.9, "centre_eV": null, "lower_mark_eV": null, "upper_mark_eV": -1.7}, "S 3p": {"electrons_per_atom": 4.4, "centre_eV": -2.98, "lower_mark_eV": -6.2, "upper_mark_eV": -0.7}}, "shares_within_0.3_eV_of_the_valence_band_top_percent": {"S 3p": 94, "Nb 4d": 3, "the rest": 4}, "shares_within_0.3_eV_of_the_conduction_band_bottom_percent": {"Nb 4d": 45, "S 3p": 43, "the rest": 13}, "shares_of_the_highest_filled_state_percent": {"S 3p": 95, "Nb 4d": 2, "the rest": 3}, "shares_of_the_lowest_empty_state_percent": {"Nb 4d": 48, "S 3p": 39, "the rest": 13}}, "ground_state": {"method": "r²SCAN+rVV10", "program": "our DFT code", "energy_above_hull_meV_per_atom": 0, "magnetic_order": "none"}, "notes_on_the_results": {"notes": ["Part of Nb 4d lies far down, among the s bands, which pull its lower mark down to −10.2 eV, and can pull its centre too, which comes out at −3.56 eV, so neither is given as a value.", "The highest energy at which Cs 5p holds most of the states is −7.76 eV, and the next band begins 1.70 eV above that."]}, "run_times": {"this_property": ["Our DFT code, r²SCAN+rVV10 single point with density of states (64 atoms, 3×3×3 k-mesh, 105-point k-mesh for the density of states): 7.2 min on 16 vCPUs (AMD EPYC)."]}}